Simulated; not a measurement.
{"series": "H on Sb's site in GaSb, at each charge, as a scatterer of heat", "what_changes": "the charge", "about": "These values are gathered from the members' own records, and the series may have further members that aren't given here. A pair of members is compared in the methods that have both. The methods disagree on it if two put it in opposite orders, each by more than any stated margin, and it's otherwise too close to tell if one is within that margin. Signs are counted likewise. A percentage is null where the mean size is within the margin. Agreement between methods doesn't show that they're right.", "quantities": [{"quantity": "the thermal resistivity that 1e20 defects per cm³ add at 300 K, in m K/kW", "methods_and_checks": ["Each value is from VASP's force constants in that method, our T-matrix for one defect, and phono3py's Boltzmann equation, with our own sum over the three lowest branches. HSE06 and PBEsol take part of their force constants from r²SCAN, so the three aren't independent. Scattering by free carriers is left out, and for dopants that give them the measured added resistivity is typically four times r²SCAN's. For other impurities r²SCAN's is typically off by a factor of 1.6, either way. Both missed our pass mark of 1.5. Defects nearly always lower the conductivity, so the tally of signs says little here."]}, {"quantity": "the fall in the conductivity, as a mean over directions, at 300 K with 1e20 defects per cm³, in per cent", "methods_and_checks": ["Each value is from VASP's force constants in that method, our T-matrix for one defect, and phono3py's Boltzmann equation, with our own sum over the three lowest branches. HSE06 and PBEsol take part of their force constants from r²SCAN, so the three aren't independent. Scattering by free carriers is left out, and for dopants that give them the measured added resistivity is typically four times r²SCAN's. For other impurities r²SCAN's is typically off by a factor of 1.6, either way. Both missed our pass mark of 1.5. Defects nearly always lower the conductivity, so the tally of signs says little here."]}, {"quantity": "the guest's mean stiffness against being moved alone, as a change in per cent from that of the atom that it replaces", "methods_and_checks": ["Each value is from VASP's force constants in that method, our T-matrix for one defect, and phono3py's Boltzmann equation, with our own sum over the three lowest branches. HSE06 and PBEsol take part of their force constants from r²SCAN, so the three aren't independent. Scattering by free carriers is left out, and for dopants that give them the measured added resistivity is typically four times r²SCAN's. For other impurities r²SCAN's is typically off by a factor of 1.6, either way. Both missed our pass mark of 1.5."]}]}